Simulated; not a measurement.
{"formula": "Ca2WMoO6", "space_group": "C2/m", "property": "relaxed structure and formation energy", "method": {"name": "r²SCAN+U (U = 3 eV on W and 2.7 eV on Mo)", "program": "dft", "known_error": "On oxides and halides with a U in our tests, it missed measured formation enthalpies by 0.03 eV per atom and volumes by 1% on average. Its competing phases and elements may have used any of our builds. Put on one zero, their energies agreed within 0.13 meV per atom in nine of ten, but about one magnetic run in fifty ended in another state."}, "notes": ["A learned potential took the relaxation's first steps, and DFT finished it. No distortion of lower symmetry was looked for, except any that an order of spins or orbitals brings, so the crystal may be unstable against one.", "The values with spin–orbit coupling rest on a further run, with no atom moved and the spins started along c. All the others leave it out.", "The hull is built from a list of measured and predicted phases of these elements, in the same method. Most of those were relaxed by a learned potential and then loosely by DFT, which in a few left the potential's cell as it was.", "The energies of the metals with a U, and of O₂, F₂ and Cl₂, each have a shift that is fitted to measured formation enthalpies.", "A label such as O1 counts that element's sites, in the structure's order.", "The formation energy is relative to fcc Ca, W's fitted energy, Mo's fitted energy and O₂'s fitted energy.", "The formation energy isn't corrected for spin–orbit coupling.", "The gap in r²SCAN+U may be too narrow, but a U on Mo or W can also open a gap in a crystal that is really a metal.", "The magnetic orders were compared without spin–orbit coupling, which is strong on W, and can change which is lowest.", "r²SCAN+U can choose the wrong magnetic order, or give one to a crystal that really has none."], "caution": "Some of these results are doubtful; see the notes after them.", "values": {"formation_energy_eV_per_atom": -2.659, "energy_above_hull_meV_per_atom": 45, "band_gap_eV": 0.88, "gap_is_direct": false, "least_direct_gap_eV": 1.06, "density_g_per_cm3": 6.17, "volume_Å3_per_atom": 12.28, "magnetic_order": "ferrimagnetic", "kind_of_order_is_decided_in_this_method": false, "net_moment_μB_per_formula_unit": 2.0, "band_gap_with_spin_orbit_eV": 0.89, "dimensions_of_bonding": 3, "is_polar": false, "nearest_neighbours_Å": {"W–O": 1.92, "Mo–O": 2.09, "Ca–O": 2.36}, "neighbours": {"Ca": "7 O (1 at 2.36, 4 at 2.39 and 2 at 2.92 Å) [5 more O at 3.18 to 3.26 Å]", "W": "6 O (2 at 1.92 and 4 at 2.00 Å) [WO₆ octahedron]", "Mo": "6 O (4 at 2.09 and 2 at 2.14 Å) [MoO₆ octahedron]", "O1": "1 W at 1.92 Å, 1 Mo at 2.14 Å and 3 Ca (1 at 2.36 and 2 at 2.92 Å)", "O2": "1 W at 2.00 Å, 1 Mo at 2.09 Å (W–O–Mo 153°) and 2 Ca at 2.39 Å"}, "shortest_distances_of_other_pairs_Å": {"Ca–W": 3.29, "Ca–Mo": 3.29, "Ca–Ca": 3.78, "W–Mo": 3.88}, "lowest_mixture_of_other_formulas": [{"formula": "CaWO4", "space_group": "I4_1/a", "share_of_atoms": 0.4, "formation_energy_eV_per_atom": -2.815, "structure_is_from": "the Materials Project"}, {"formula": "Ca3WO6", "space_group": "R-3", "share_of_atoms": 0.333, "formation_energy_eV_per_atom": -3.064, "structure_is_from": "the Materials Project"}, {"formula": "CaMo2O4", "space_group": "Pnma", "share_of_atoms": 0.233, "formation_energy_eV_per_atom": -2.387, "structure_is_from": "the Materials Project"}, {"formula": "Mo", "share_of_atoms": 0.033}], "energy_above_that_mixture_meV_per_atom": 45}, "structure": {"cell": {"a": 9.555, "b": 5.643, "c": 5.609, "beta": 125.7}, "sites": [["Ca", "4i", 0.2508, 0, 0.7771], ["W", "2a", 0, 0, 0], ["Mo", "2d", 0, 0.5, 0.5], ["O", "4i", 0.2349, 0, 0.3418], ["O", "8j", 0.0609, 0.2445, 0.8172]], "relaxed_in": "r²SCAN+U (U = 3 eV on W and 2.7 eV on Mo)", "before_relaxation": {"source": "a calculated one from the Alexandria database", "space_group": "C2/m", "cell": {"a": 9.751, "b": 5.715, "c": 5.623, "beta": 124.55}, "sites": [["Ca", "4i", 0.2504, 0, 0.7742], ["W", "2a", 0, 0, 0], ["Mo", "2d", 0, 0.5, 0.5], ["O", "4i", 0.2405, 0, 0.3546], ["O", "8j", 0.0637, 0.2461, 0.8274]]}}, "notes_on_the_results": {"notes": ["Through its 7 O, Ca shares edges with 4 Ca, 3 W and 3 Mo, and corners with 2 Ca, 1 W and 1 Mo. Through its 6 O, W shares edges with 6 Ca, and corners with 2 Ca and 6 Mo. Through its 6 O, Mo shares edges with 6 Ca, and corners with 2 Ca and 6 W.", "Another structure of this formula, one from the Materials Project in space group P2_1/c, lies 26 meV per atom below the crystal. That structure has a formation energy of −2.684 eV per atom and 12.2 Å³ per atom, and is listed with 20 atoms in its primitive cell. On its own mesh of k-points, that structure's gap is 1.5 eV in r²SCAN+U (a full calculation may find another magnetic order, and a gap that differs by about 1 eV).", "The Ca₃WO₆ in the mixture lies 8 meV per atom below a measured form, which is in space group P2_1/c (COD 1563081).", "The lowest calculated mixture of competing phases rests on the fitted energy of Mo, with which that metal's compounds are usually off by 0.1 eV for each of its atoms, and seldom by over 0.3. Alloys and other metal-rich compounds of Mo are left out in r²SCAN+U, and one of them might lower the mixture.", "The magnetic order is undecided, since the runs disagree on how the lowest states rank.", "Against the structure on which the magnetic orders were first compared, the lowest one's relaxation strains the crystal by up to 1.9% and shifts atoms by up to 0.05 Å.", "Occupations of the d shells' natural orbitals, out of 1 for each spin, with U = 2.7 eV on Mo and 3 eV on W: W, majority 0.97, 0.38, 0.35, 0.29, 0.28 and minority 0.37, 0.35, 0.31, 0.28, 0.26; Mo, majority 0.98, 0.97 × 2, 0.29, 0.28 and minority 0.26, 0.25, 0.16, 0.12, 0.11.", "The electrons with a U may settle in several states, and this is the lowest that a search found in this cell.", "The band gap is indirect, from a point near k = (0.01, 0.5, −0.5) to Γ. Both edges of the gap belong to the minority spin. The least direct gap within one spin lies at the zone-boundary point k = (0.5, 0.5, −0.5). Here k is in the reciprocal axes of the conventional cell."]}, "run_times": {"relaxation_and_ground_state": ["The learned potential PET-MAD, first guess at the structure, which DFT may not use (10 atoms): 12 s on 4 vCPUs (Intel Xeon).", "r²SCAN+U single point, 12 runs: from 6 s (10 atoms, 4×4×4 k-mesh, light settings) to 16 s (20 atoms, 32 k-points, spin-polarised, light settings) on 4 vCPUs (AMD EPYC), summing to 2.1 min.", "r²SCAN+U single point, 11 runs (spin-polarised): from 8 s (20 atoms, 32 k-points, light settings) to 21 s (40 atoms, 16 k-points, light settings) on 16 vCPUs (AMD EPYC), summing to 2.7 min.", "r²SCAN+U search for the lowest filling of the orbitals, 2 runs (10 atoms, 3×3×3 k-mesh, spin-polarised, light settings): 10 to 57 s each on 4 vCPUs (AMD EPYC).", "r²SCAN+U relaxation, 5 runs (spin-polarised): from 17 s (10 atoms, 144 k-points, 8 steps) to 2.3 min (40 atoms, 16 k-points, 18 steps) on 16 vCPUs (AMD EPYC), summing to 4.3 min.", "r²SCAN+U single point with band energies, 3 runs (10 atoms, 300 k-points, spin-polarised): from 10 s (bands at 30 k-points) to 24 s (bands at 292 k-points) on 16 vCPUs (AMD EPYC), summing to 47 s.", "r²SCAN+U single point with band energies (10 atoms, 105 k-points, bands at 19 k-points, spin-polarised): 12 s on 4 vCPUs (AMD EPYC).", "r²SCAN+U+SOC single point with band energies (10 atoms, 105 k-points, bands at 19 k-points): 16 s on 16 vCPUs (AMD EPYC).", "Together these used 2.4 vCPU-hours."]}}